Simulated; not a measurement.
{"step": "SiH2F2* → SiH2F* + F*", "face": "Rh(100)", "about": "Part of a network of reactions for the thermal atomic layer deposition of Rh on itself. The slab was cut from the crystal at rev-vdW-DF2's lattice (a = 3.811 Å), and is 7.6 Å thick, with its lowest 60% of atoms held. In rev-vdW-DF2 its surface energy is 14% above that of the lowest face that was tried, (111). In rev-vdW-DF2's tests of this slab with Cl, CO and an adatom, a finer k-mesh than the energies' moved an energy of adsorption by up to 0.01 eV (0.6%), a wider cell (where the site was the same) by 0.007 eV (0.4%), and more held layers by 0.02 eV (1.1%), where the percentages are of those energies' mean size.", "method": "Plane-wave PAW DFT in our DFT code. rev-vdW-DF2 made the structures and vibrations, from starts that learned potentials proposed, and r²SCAN+rVV10, optB88-vdW and RPBE are single points on those structures. optB88-vdW is close kin to rev-vdW-DF2, so their agreement shows little, and RPBE has no dispersion, so it binds large fragments too weakly. A star marks what is adsorbed. Each fragment is alone in its cell on a clean face, where a film that grows is crowded and rough. Energies are electronic, with no zero-point energy unless they say so. The slab is Rh80, with its lowest 48 atoms held, in a cell of 1.16 nm² by 25 Å, with a dipole correction. Its k-mesh is 2×2 shifted for structures and 3×3 for energies, which are extrapolated from a Gaussian smearing of 0.2 eV. Each energy had a search for lower electronic states. rev-vdW-DF2's also tested for a magnet, and the other methods have spin only where it found one. Wavenumbers are with the slab held still, so by the reduced mass the stretch of a bond to one of its atoms is too low, by up to about half where that atom is much the lighter. Reactants and products are each at their lowest found, and apart, from runs that aren't among those timed here. For a metal complex that any cycle doses, a whole silane, H2, O2, O3 and N2O, that is only among the forms in which it lands from the gas. Free molecules and solids were relaxed in rev-vdW-DF2 too, in cells and meshes of their own, and each method has one cutoff for them and the slab. Atoms count as bonded within 1.22 times the sum of their covalent radii plus 0.1 Å, and hollows of different stacking aren't told apart.", "search": "The learned potential PET-MAD began 36 scans and 80 guesses with the bonds half made, and refined the lowest. Another learned potential climbed from 32 copies of the lowest tops. DFT tried 4 of the lowest paths, and a lower one may exist. Moves between sites and conformers are taken to be faster than the step. One calculator jumped between all these structures, which is the likely cause of any warning on its trajectory's energy.", "known_errors": ["Against 15 barriers of small molecules on Ru, Rh, Ir and NiAl, derived from measurements (three are those of functionals that match molecular beams, one of them RPBE), the mean absolute error was 0.41 eV (46% of the mean size) in rev-vdW-DF2, 0.50 (55%) in r²SCAN+rVV10, 0.35 (39%) in optB88-vdW and 0.16 (18%) in RPBE. On average rev-vdW-DF2 put the 7 from the gas 0.56 eV (77%) too low, the 5 splittings on the surface 0.29 eV (31%) too low and the 3 recombinations 0.28 eV (22%) too high. In rev-vdW-DF2, 29 differences between them of over 0.2 eV (0.87 on average) were 58% off, and 86% had the right sign. So rev-vdW-DF2 missed our pass mark (0.2 eV and 25%, with differences under 50% off and 85% right in sign). RPBE met it. Trends between faces are barely tested. No measured case had a halogen, a precursor or a large ligand, or was on Mo or a silicide.", "A random 162 steps were searched again on PET-MAD alone, about three times as hard and from another seed. In rev-vdW-DF2 its top was over 0.1 eV lower (about 14% of a typical barrier) in 24, and that much higher in 11. Only 10 of the lower ones were converged saddles that lead to the products, and those were at most 0.5 eV lower.", "As a test of the program alone, VASP made r²SCAN+rVV10 single points on the same structures for 1099 steps of smaller fragments without spin. Its barriers differed from our DFT code's by a mean 0.004 eV (0.6% of their mean size), and by at most 0.03."], "outcome": "On the lowest proposed path DFT couldn't converge this step's saddle, so the barrier is only an estimate, which may be too high or too low. The top is no stationary point: DFT relaxed it with its reacting coordinates held where PET-MAD's path was highest, and with springs on any other bond within the adsorbate that was about to part. Its distances from the slab were held too, as a first relaxation slid away from that point or was otherwise unsound. ", "in_rev-vdW-DF2": {"apart": {"F*": "F to 2 Rh"}, "at_the_top": {"bonds_to_the_slab_Å": "none, and the nearest contact is 2.84 Å", "own_bonds_Å": {"F1–Si2": 1.61, "Si2–H3": 1.48, "Si2–H4": 1.48, "Si2–F5": 1.59}, "bader_charge_e": -0.05, "bader_charges_e": {"F1": -0.87, "Si2": 2.99, "H3": -0.65, "H4": -0.65, "F5": -0.87}, "work_function_eV": {"clean": 5.37, "with_it": 4.77}, "largest_move_of_a_slab_atom_Å": 0.02, "wavenumbers_cm-1": "63i 12 19 26 62 69 300 672 691 815 858 914 947 2220 2239", "structure_Å": "F1 0.00 0.00 2.87; Si2 0.73 1.22 3.63; H3 2.19 0.99 3.59; H4 0.14 1.35 4.98; F5 0.38 2.52 2.78"}}, "notes": ["SiH2F2* has no energy, as it relaxed to SiF2* + 2 H*.", "SiH2F* has no energy, as it relaxed to SiF* + 2 H*.", "Past the top further bonds part, to give SiF* + F* + 2 H*, so the path doesn't end at the equation's products, and any backward rate follows only from detailed balance."], "doubts": ["Some of these results are doubtful; see the notes after them."], "notes_on_the_results": {"doubts": ["On PET-MAD the molecule broke as it landed in 108 of 112 tries, so it probably also has a faster way to split than this one."]}, "run_times": ["a search for a fragment's poses with the learned potential PET-MAD (85 atoms): 974 s on 16 vCPUs (AMD EPYC).", "a search for a step's saddles with the learned potential PET-MAD (85 atoms): 3,078 s on 16 vCPUs (AMD EPYC).", "rev-vdW-DF2 search for a saddle and its ends in our DFT code, with the learned potential PET-MAD choosing the steps (85 atoms): 5,632 s on 16 vCPUs (AMD EPYC).", "rev-vdW-DF2 relaxation of a slab in our DFT code (80 atoms): 67 s on 16 vCPUs (Intel Xeon).", "rev-vdW-DF2 single point on a slab in our DFT code, with a search for lower electronic states, 3 runs (80 to 85 atoms): 36 to 509 s each on 16 vCPUs (AMD EPYC).", "r²SCAN+rVV10 single point on a slab in our DFT code, with a search for lower electronic states, 2 runs (80 to 85 atoms): 157 to 425 s each on 16 vCPUs (AMD EPYC).", "optB88-vdW single point on a slab in our DFT code, with a search for lower electronic states, 2 runs (80 to 85 atoms): 125 to 129 s each on 16 vCPUs (AMD EPYC, Intel Xeon).", "RPBE single point on a slab in our DFT code, with a search for lower electronic states, 2 runs (80 to 85 atoms): 60 to 153 s each on 16 vCPUs (AMD EPYC, Intel Xeon).", "searches for saddles and their ends with a learned potential, and not DFT (85 atoms): 17 s on one shared H100.", "rev-vdW-DF2 relaxation of a held top in our DFT code, with the learned potential PET-MAD choosing the steps (85 atoms): 194 s on 16 vCPUs (Intel Xeon).", "rev-vdW-DF2 force constants of an adsorbate by finite differences in our DFT code (85 atoms): 782 s on 16 vCPUs (AMD EPYC)."]}